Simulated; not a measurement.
{"step": "NH2* → NH* + H*", "face": "TaSi₂(10-12)", "about": "Part of a network of reactions for the thermal atomic layer deposition of TaSi2 on itself. The slab was cut from the crystal at rev-vdW-DF2's lattice (a = 4.800, c = 6.586 Å), and is 7.6 Å thick, with its lowest 52% of atoms held and Si outermost. In rev-vdW-DF2 it had the lowest surface energy of 24 endings of 6 low-index faces that aren't polar, each in its smallest cell, at chemical potentials midway between those of the film's equilibria with its two neighbouring solids. In rev-vdW-DF2's tests of this slab with Cl, CO and an adatom, a finer k-mesh than the energies' moved an energy of adsorption by up to 0.009 eV (0.6%), a wider cell (where the site was the same) by 0.01 eV (0.7%), and more held layers by 0.06 eV (3.8%), where the percentages are of those energies' mean size.", "method": "Plane-wave PAW DFT in our DFT code. rev-vdW-DF2 made the structures and vibrations, from starts that learned potentials proposed, and r²SCAN+rVV10, optB88-vdW and RPBE are single points on those structures. optB88-vdW is close kin to rev-vdW-DF2, so their agreement shows little, and RPBE has no dispersion, so it binds large fragments too weakly. A star marks what is adsorbed. Each fragment is alone in its cell on a clean face, where a film that grows is crowded and rough. Energies are electronic, with no zero-point energy unless they say so. The slab is Ta27Si60, with its lowest 45 atoms held, in a cell of 1.53 nm² by 22.5 Å, with a dipole correction. Its k-mesh is 2×2 shifted for structures and 3×3 shifted for energies, which are extrapolated from a Gaussian smearing of 0.2 eV. Each energy had a search for lower electronic states. rev-vdW-DF2's also tested for a magnet, and the other methods have spin only where it found one. Wavenumbers are with the slab held still, so by the reduced mass the stretch of a bond to one of its atoms is too low, by up to about half where that atom is much the lighter. Reactants and products are each at their lowest found, and apart, from runs that aren't among those timed here. Atoms count as bonded within 1.22 times the sum of their covalent radii plus 0.1 Å, and hollows of different stacking aren't told apart.", "search": "The learned potential PET-MAD began 18 scans and 40 guesses with the bonds half made, and refined the lowest, which it also tried at 24 other places. Another learned potential climbed from 32 copies of the lowest tops. DFT tried 3 of the lowest paths, and a lower one may exist. Moves between sites and conformers are taken to be faster than the step. One calculator jumped between all these structures, which is the likely cause of any warning on its trajectory's energy.", "known_errors": ["Against 15 barriers of small molecules on Ru, Rh, Ir and NiAl, derived from measurements (three are those of functionals that match molecular beams, one of them RPBE), the mean absolute error was 0.41 eV (46% of the mean size) in rev-vdW-DF2, 0.50 (55%) in r²SCAN+rVV10, 0.35 (39%) in optB88-vdW and 0.16 (18%) in RPBE. On average rev-vdW-DF2 put the 7 from the gas 0.56 eV (77%) too low, the 5 splittings on the surface 0.29 eV (31%) too low and the 3 recombinations 0.28 eV (22%) too high. In rev-vdW-DF2, 29 differences between them of over 0.2 eV (0.87 on average) were 58% off, and 86% had the right sign. So rev-vdW-DF2 missed our pass mark (0.2 eV and 25%, with differences under 50% off and 85% right in sign). RPBE met it. Trends between faces are barely tested. No measured case had a halogen, a precursor or a large ligand, or was on Mo or a silicide.", "A random 162 steps were searched again on PET-MAD alone, about three times as hard and from another seed. In rev-vdW-DF2 its top was over 0.1 eV lower (about 14% of a typical barrier) in 24, and that much higher in 11. Only 10 of the lower ones were converged saddles that lead to the products, and those were at most 0.5 eV lower.", "As a test of the program alone, VASP made r²SCAN+rVV10 single points on the same structures for 1099 steps of smaller fragments without spin. Its barriers differed from our DFT code's by a mean 0.004 eV (0.6% of their mean size), and by at most 0.03."], "outcome": "The top is a saddle that was converged on DFT's forces, with a negative curvature along its mode. DFT relaxations from its two sides gave the structures before and after it. Those could stop at 0.05 eV/Å, so either may be a shelf and no true minimum.", "top_above_the_reactants_eV": {"rev-vdW-DF2": 1.28, "r²SCAN+rVV10": 1.46, "optB88-vdW": 1.27, "RPBE": 1.45, "range": "0.19 eV, 14% of their mean size (0.19 eV without RPBE)"}, "reaction_energy_eV": {"rev-vdW-DF2": -0.26, "r²SCAN+rVV10": -0.23, "optB88-vdW": -0.32, "RPBE": -0.08, "range": "0.24 eV, 108% of their mean size (0.09 eV without RPBE)", "signs": "agree"}, "rates": {"about": "By transition-state theory, at kT/h over the highest in free energy of the top and the two sides, with no tunnelling, diffusion or count of equivalent paths. Where two fragments meet, a constant is per site, and is to be multiplied by both coverages. The adsorbate's atoms vibrate harmonically on a rigid slab, with imaginary modes and those under 50 cm⁻¹ raised to that, which understates the entropy of what is loosely bound.", "°C": [200, 300, 400], "forward": {"rev-vdW-DF2_zero_point_change_to_the_top_eV": -0.2, "rev-vdW-DF2_prefactor_over_the_top_at_300_°C_per_s": "8.5e+12", "log10_rate_constant_per_s": {"rev-vdW-DF2": [1.3, 3.4, 4.9], "r²SCAN+rVV10": [-0.6, 1.8, 3.5], "optB88-vdW": [1.5, 3.5, 5.0], "RPBE": [-0.5, 1.9, 3.6], "range": [2.1, 1.7, 1.5], "range_without_RPBE": [2.1, 1.7, 1.5]}}, "backward": {"rev-vdW-DF2_zero_point_change_to_the_top_eV": -0.05, "rev-vdW-DF2_prefactor_over_the_top_at_300_°C_per_s": "1.4e+13", "log10_rate_constant_per_s": {"rev-vdW-DF2": [-2.7, 0.1, 2.1], "r²SCAN+rVV10": [-4.3, -1.2, 1.0], "optB88-vdW": [-3.2, -0.3, 1.8], "RPBE": [-2.6, 0.2, 2.2], "range": [1.7, 1.4, 1.2], "range_without_RPBE": [1.6, 1.3, 1.1]}}}, "in_rev-vdW-DF2": {"apart": {"NH2*": "N to 1 Si and 1 Ta", "H*": "H to 1 Si and 1 Ta", "NH*": "N to 1 Si and 2 Ta"}, "along_the_path": {"before": {"eV_against_the_top_on_the_structures_mesh": -0.48, "parting_N1–H2_Å": 1.05, "bonded": "N to 1 Si and 2 Ta"}, "top": {"eV_against_the_top_on_the_structures_mesh": 0.0, "parting_N1–H2_Å": 1.44, "bonded": "N to 1 Si and 2 Ta; H to 1 Ta"}, "after": {"eV_against_the_top_on_the_structures_mesh": -1.32, "parting_N1–H2_Å": 2.59, "bonded": "N to 1 Si and 2 Ta; H to 2 Ta"}}, "at_the_top": {"bonds_to_the_slab_Å": {"N1–Si(s)": [1.85], "N1–Ta(s)": [2.29, 2.35], "H2–Ta(s)": [1.92]}, "own_bonds_Å": {"N1–H3": 1.03}, "bader_charge_e": -1.1, "bader_charges_e": {"N1": -1.49, "H2": 0.01, "H3": 0.39}, "work_function_eV": {"clean": 4.94, "with_it": 4.73}, "d_band_centre_of_the_bonded_atoms_when_clean_eV": 0.59, "largest_move_of_a_slab_atom_Å": 0.94, "wavenumbers_cm-1": "1334i 243 391 481 545 839 1003 1440 3380", "structure_Å": "N1 0.00 0.00 0.07; H2 1.08 -0.94 0.13; H3 0.08 0.47 0.98; Ta(s) -1.13 1.25 -1.56; Ta(s) 1.88 0.14 -1.24; Si(s) -1.43 -1.17 -0.10"}}, "notes_on_the_results": {"doubts": ["NH* moves an atom of the slab by 0.77 Å, so it doesn't simply lie on the face as that was cut.", "The top moves an atom of the slab by 0.94 Å, so it doesn't simply lie on the face as that was cut."]}, "run_times": ["a search for a fragment's poses with the learned potential PET-MAD (90 atoms): 368 s on 16 vCPUs (Intel Xeon).", "a search for a step's saddles with the learned potential PET-MAD (90 atoms): 810 s on 16 vCPUs (Intel Xeon).", "rev-vdW-DF2 search for a saddle and its ends in our DFT code, with the learned potential PET-MAD choosing the steps, 2 runs (90 atoms): 459 to 885 s each on 16 vCPUs (AMD EPYC, Intel Xeon).", "rev-vdW-DF2 relaxation of a slab in our DFT code (87 atoms): 36 s on 16 vCPUs (AMD EPYC).", "rev-vdW-DF2 single point on a slab in our DFT code, with a search for lower electronic states, 3 runs (87 to 90 atoms): 24 to 283 s each on 16 vCPUs (AMD EPYC).", "r²SCAN+rVV10 single point on a slab in our DFT code, with a search for lower electronic states, 2 runs (87 to 90 atoms): 109 to 151 s each on 16 vCPUs (AMD EPYC).", "optB88-vdW single point on a slab in our DFT code, with a search for lower electronic states, 2 runs (87 to 90 atoms): 45 to 203 s each on 16 vCPUs (AMD EPYC, Intel Xeon).", "RPBE single point on a slab in our DFT code, with a search for lower electronic states, 2 runs (87 to 90 atoms): 39 to 47 s each on 16 vCPUs (AMD EPYC).", "searches for saddles and their ends with a learned potential, and not DFT (90 atoms): 12 s on one shared H100.", "rev-vdW-DF2 force constants of an adsorbate by finite differences in our DFT code (90 atoms): 323 s on 16 vCPUs (AMD EPYC)."]}